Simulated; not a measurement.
{"formula": "Cs2Ac2Ti3O10", "space_group": "I4/mmm", "property": "refractive index and optical absorption", "method": {"name": "r²SCAN by independent particles, moved to HSE06's gap, without excitons, local fields, phonons or spin–orbit coupling", "program": "dft", "known_error": "In our tests on 54 crystals with direct gaps over 1.2 eV, it missed the refractive index measured below the gap by 3% on average, while Abbe numbers were about a quarter too high, and absorption near the edge was often only half the measured."}, "notes": ["The onsets share the error of HSE06's gap. In our tests on 25 oxides of early transition metals to which it gave 2 to 4 eV, HSE06 missed the measured gap, mostly an edge of absorption, by 0.4 eV on average, and was usually too wide.", "The remaining notes are on the crystal's structure and ground state.", "The gap in r²SCAN is typically 20 to 30% too narrow, by our tests."], "caution": "Some of these results are doubtful; see the notes after them.", "values": {"refractive_index_at_long_wavelengths": 2.09, "electronic_permittivity": 4.39, "refractive_index_at_589_nm": 2.15, "refractive_index_at_589_nm_by_polarisation": {"across c": 2.13, "along c": 2.18}, "birefringence_at_long_wavelengths": 0.048, "birefringence_at_589_nm": 0.046, "abbe_number": 27, "onset_of_direct_absorption_at_1_per_μm_eV": 4.12, "onset_above_band_gap_eV": 0.7, "onset_of_direct_absorption_at_10_per_μm_eV": 4.65, "direct_absorption_at_589_nm_per_μm": 0, "efficiency_of_an_ideal_solar_cell_0.5_μm_thick_by_direct_absorption_percent": 0.2}, "structure": {"cell": {"a": 3.961, "c": 32.375}, "sites": [["Cs", "4e", 0, 0, 0.295], ["Ac", "4e", 0, 0, 0.4337], ["Ti", "2a", 0, 0, 0], ["Ti", "4e", 0, 0, 0.1304], ["O", "4c", 0, 0.5, 0], ["O", "4e", 0, 0, 0.0592], ["O", "4e", 0, 0, 0.184], ["O", "8g", 0, 0.5, 0.1192]], "relaxed_in": "r²SCAN", "starting_structure": "a guess, made by putting other elements into another crystal's structure, and relaxing or resizing it with learned potentials"}, "ground_state": {"method": "r²SCAN", "program": "dft", "energy_above_hull_meV_per_atom": 0, "magnetic_order": "none"}, "notes_on_the_results": {"notes": ["Every transition is moved up by 1.07 eV, which makes the least direct gap 3.52 eV, as in HSE06. The band gap in HSE06 is 3.42 eV, and without phonons nothing is absorbed between the two.", "The transition across r²SCAN's least direct gap, at Γ, is weak: its Kane energy 2|p|²/m is 0.13 eV, as a mean over polarisations (0.19 across c and 0.00 along c). That is summed over the 2 transitions within about 0.03 eV of the lowest. The first transition at that point whose mean Kane energy is 1 eV or more lies 0.88 eV higher.", "Direct absorption that is under 1 per μm, but can still matter in a thick piece, begins at the least direct gap of 3.52 eV.", "Some polarisation reaches 1 per μm at 4.11 eV, and at 4.63 eV all of them do, a spread of 0.52 eV. By axis, it is first reached at 4.11 eV across c and 4.63 eV along c.", "Up to 11 eV, the mean ε₂, smoothed by 0.1 eV, has peaks of 5.9 at 6.0 eV and 4.6 at 8.8 eV.", "Spin–orbit coupling, which is left out, narrows the least direct gap by 0.12 eV, and may move the onsets by as much."]}, "run_times": {"this_property": ["HSE06 single point with band energies (17 atoms, 49 k-points, bands at 5 k-points): 32 s on 32 vCPUs (AMD EPYC).", "r²SCAN single point with independent-particle optics, 2 runs (17 atoms, 81 k-points): 25 s (1 k-point for the optics, 64 empty bands) and 4.4 min (93 empty bands, k·p interpolation between the k-points) on 4 vCPUs (AMD EPYC).", "Together these used 36 vCPU-minutes."]}}